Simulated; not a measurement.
{"formula": "ErFeO3", "space_group": "Pnma", "property": "the electronic and static permittivities, Born charges and optical vibrations at Γ", "method": {"name": "the dielectric response, starting from the crystal as relaxed in r²SCAN+U (U = 2.5 eV on Fe)", "program": "our DFT code", "run_in": "r²SCAN+U, with HSE06's ε∞", "as_run": ["Our DFT code calculated the vibrations at Γ and the Born charges in r²SCAN+U, from the forces and the Berry phases with atoms moved, for the relaxed crystal, in its magnetic order. Perturbation theory here doesn't take that functional with spin, so the electronic permittivity is HSE06's, on the same structure. In our tests HSE06's electronic permittivity was 5% below the measured one in MnO, and 7 to 25% below PBEsol+U's in four oxides."], "by_quantity": ["birefringence: HSE06, on the structure from r²SCAN+U, of the electrons alone, at long wavelengths; in size", "electronic permittivity: HSE06, on the structure from r²SCAN+U", "refractive index: HSE06, on the structure from r²SCAN+U, of the electrons alone, at long wavelengths"], "in_general": "Perturbation theory gives the electronic permittivity and, except in most magnets, the Born charges. Where it can't take the ground state's functional, another stands in. Harmonic vibrations give the ions' part. Against measurements, r²SCAN's electronic permittivity was typically 5% off (HSE06's 2%), at worst 31% high or 66% low, and the top frequency 3%. Across 120 crystals, r²SCAN's static permittivity was typically 4% off below 20, and 21% above. Our DFT code gives the electrons' response and force constants. A repeat uses VASP. Our own scripts take slopes where runs give only forces or Berry phases, impose symmetry and sum rules, find the modes, and apply Gonze and Lee's formulas.", "caveats": ["Our PAW files hold the 4f electrons of Er in the core, as those of a trivalent ion, so its 4f moments and levels are left out unless a method treats that shell by name."]}, "notes": ["Our DFT code calculated the vibrations at Γ and the Born charges in r²SCAN+U, from the forces and the Berry phases with atoms moved, for the relaxed crystal, in its magnetic order. Perturbation theory here doesn't take that functional with spin, so the electronic permittivity is HSE06's, on the same structure. In our tests HSE06's electronic permittivity was 5% below the measured one in MnO, and 7 to 25% below PBEsol+U's in four oxides."], "values": {"electronic_permittivity": "4.95 (in HSE06, on the structure from r²SCAN+U)", "static_permittivity": 23.5, "refractive_index": "2.224 (in HSE06, on the structure from r²SCAN+U)", "birefringence": "0.058 (in HSE06, on the structure from r²SCAN+U)", "lowest_optical_vibration_at_Γ_in_cm⁻¹": "75 (in r²SCAN+U)", "highest_vibration_at_Γ_without_the_longitudinal_shift_in_cm⁻¹": "655 (in r²SCAN+U)", "highest_vibration_at_Γ_with_the_longitudinal_shift_in_cm⁻¹": 676}, "structure": {"cell": {"a": 5.573, "b": 7.587, "c": 5.229}, "sites": [["Er", "4c", 0.0715, 0.25, 0.4789], ["Fe", "4a", 0, 0, 0], ["O", "4c", 0.4554, 0.25, 0.6195], ["O", "8d", 0.1941, 0.5611, 0.6907]], "relaxed_in": "r²SCAN+U (U = 2.5 eV on Fe)", "starting_structure": "a measured one from the Crystallography Open Database"}, "notes_on_the_results": {"notes": ["Electronic permittivity ε∞, with the ions held: 5.08 along a, 4.82 along b and 4.95 along c, with a mean of 4.95. Well below the gap and above the vibrations, the mean gives a refractive index of 2.224, and the birefringence is 0.058.", "Born charges in e, as means over directions: Er +3.81, Fe +3.94, O1 −2.59 (principal values −3.11, −2.76 and −1.90), O2 −2.58 (principal values −3.30, −2.33 and −2.10).", "Static permittivity, with the ions free and the cell held: 21.5 along a, 25.8 along b and 23.4 along c, with a mean of 23.5. Of the 18.6 that the ions add to the mean, 3.53 comes from the vibration at 150 cm⁻¹ (kinetic energy 57% O, 25% Er and 17% Fe), 2.70 from that at 325 cm⁻¹ (51% Fe and 48% O) and 1.96 from that at 241 cm⁻¹ (49% O and 49% Fe). The polar vibrations' mean frequency, weighted by what each adds and taken over inverse squares, is 222 cm⁻¹.", "Optical vibrations at Γ, without the longitudinal shift, run from 75 to 655 cm⁻¹, and number 57. The lowest one's kinetic energy is 78% Er and 14% O, and the highest one's 100% O. With the field that a long polar wave brings, the highest frequency in any direction is 676 cm⁻¹, and that vibration's kinetic energy is 81% O and 15% Fe.", "For comparison, the crystal was relaxed again and calculated wholly in PBEsol, with a U of 3.5 eV on Fe. Its volume there is 1.0% smaller. That gives a mean electronic permittivity of 6.38 and a static one of 26.7, with the lowest vibration at 70 cm⁻¹."]}, "run_times": {"this_calculation": ["Our DFT code, r²SCAN+U finite-difference Γ-point phonons with their ground state (20 atoms, 72 k-points, spin-polarised): 8.2 min on 16 vCPUs (AMD EPYC).", "Our DFT code, r²SCAN+U single point with Berry-phase polarisation, 18 runs (20 atoms, 144 k-points, spin-polarised): 60 s to 3.9 min each on 16 vCPUs, summing to 42 min.", "Our DFT code, HSE06 single point (20 atoms, 24 k-points, spin-polarised): 3.5 min on 16 vCPUs (Intel Xeon).", "Our DFT code, HSE06 DFPT permittivity and Born charges with their ground state (20 atoms, 24 k-points, spin-polarised): 8.0 min on 32 vCPUs (Intel Xeon).", "Our DFT code, PBEsol+U single point (20 atoms, 54 k-points, spin-polarised): 31 s on 4 vCPUs (Intel Xeon).", "Our DFT code, PBEsol+U single point (20 atoms, 200 k-points, spin-polarised): 13 s on 16 vCPUs (AMD EPYC).", "Our DFT code, PBEsol+U relaxation (20 atoms, 54 k-points, spin-polarised, 6 steps): 26 s on 16 vCPUs (AMD EPYC).", "Our DFT code, PBEsol+U single point with band energies, 2 runs (20 atoms, 200 k-points, spin-polarised): 16 s (bands at 10 k-points) and 20 s (bands at 101 k-points) on 16 vCPUs (AMD EPYC).", "Our DFT code, PBEsol+U DFPT Γ-point phonons, permittivity and Born charges with their ground state (20 atoms, 72 k-points, 288-point k-mesh for the field's response in a reduced basis, spin-polarised): 14 min on 16 vCPUs (AMD EPYC).", "Together these used 23 vCPU-hours."]}}